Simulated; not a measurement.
{"formula": "Cs2ZrI6", "space_group": "Fm-3m", "property": "effective masses", "method": {"name": "r²SCAN+rVV10 without spin–orbit coupling or phonons, as the bare bands' conductivity masses, averaged over each edge's carriers at 300 K", "program": "The DFT code and BoltzTraP2 26.3.1", "known_error": "In our tests against HSE06 with spin–orbit coupling, r²SCAN's mean masses were 8% off for the electrons of 12 semiconductors and 13% off for the holes of nine, which were mostly too light."}, "notes": ["The distance to the next band is the least at one k-point, among the states within 0.1 eV of the edge.", "Spin–orbit coupling on its heavy atoms can change the masses markedly.", "Spin–orbit coupling splits a degenerate valence top, and in our tests on nine cubic crystals made the holes' density-of-states mass 1.8 times lighter.", "The remaining notes are on the crystal's structure and ground state.", "The gap of a halide in r²SCAN+rVV10 is typically 25 to 35% too narrow, by our tests.", "With spin–orbit coupling a gap in r²SCAN+rVV10 is usually too narrow, so it needn't be nearer the real one than the gap without."], "structure": {"cell": {"a": 11.603}, "sites": [["Cs", "8c", 0.25, 0.25, 0.25], ["Zr", "4a", 0, 0, 0], ["I", "24e", 0.2469, 0, 0]], "relaxed_in": "r²SCAN+rVV10", "starting_structure": "a calculated one from the Materials Project"}, "values": {"electron_mass_mₑ": 1.3, "electron_density_of_states_mass_mₑ": 5.0, "effective_density_of_conduction_states_at_300_K_per_cm3": 2.8e+20, "conduction_bottom_at": "X", "distance_to_the_next_conduction_band_eV": 0.0, "hole_mass_mₑ": 1.1, "hole_density_of_states_mass_mₑ": 4.4, "effective_density_of_valence_states_at_300_K_per_cm3": 2.3e+20, "valence_top_at": "Γ", "distance_to_the_next_valence_band_eV": 0.0}, "ground_state": {"method": "r²SCAN+rVV10", "program": "dft", "energy_above_hull_meV_per_atom": 0, "magnetic_order": "none"}, "notes_on_the_results": {"notes": ["Three bands meet at the valence top, to within 5 meV."]}, "run_times": {"this_property": ["r²SCAN+rVV10 single point with band energies, 2 runs (9 atoms, 3×3×3 k-mesh): 8 s (bands at 1 k-point) and 13 s (bands at 10 k-points) on 4 vCPUs (Intel Xeon).", "r²SCAN+rVV10 single point with band energies, 5 runs (9 atoms, 3×3×3 k-mesh): from 10 s (bands at 45 k-points) to 27 s (bands at 320 k-points) on 16 vCPUs (Intel Xeon), summing to 88 s.", "BoltzTraP2, band interpolation and Boltzmann transport (9 atoms, 9 bands, 262 irreducible k-points): 11 s on 4 vCPUs (AMD EPYC).", "Together these used 26 vCPU-minutes."]}}